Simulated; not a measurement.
{"formula": "YAg3Ti4O12", "space_group": "Im-3", "property": "a calculation that gave no result", "of": {"calculation": "the phonons' Boltzmann equation", "settings": {"functional": "r2SCAN", "temperature": 300, "grain": 100}}, "method": {"name": "the phonons' Boltzmann equation, for the crystal as relaxed in r²SCAN", "program": "dft"}, "notes": ["The remaining notes are on the crystal's structure and ground state.", "Without a U, r²SCAN can turn an insulating oxide or halide with moments into a metal.", "r²SCAN can give a metal moments that are too large, or that the real one lacks, and can choose the wrong order."], "structure": {"cell": {"a": 7.594}, "sites": [["Ag", "6b", 0, 0.5, 0.5], ["Y", "2a", 0, 0, 0], ["Ti", "8c", 0.25, 0.25, 0.25], ["O", "24g", 0, 0.1917, 0.2805]], "relaxed_in": "r²SCAN", "starting_structure": "a calculated one from the Open Quantum Materials Database"}, "ground_state": {"method": "r²SCAN", "program": "dft", "energy_above_hull_meV_per_atom": 44, "magnetic_order": "ferromagnetic"}, "notes_on_the_results": {"notes": ["The conductivity isn't settled, since in 3 of the 25 pairs of displaced supercells the electrons settled with other magnetic moments than the crystal's at rest. The supercells have other k-points and another smearing than the ground state, which can change a metal's moments too.", "The remaining notes are on the crystal's structure and ground state.", "The ground state's Fermi level lies about 0.4 eV below a gap of about 0.8 eV, with 2 holes between them for every 20 atoms."]}, "run_times": {"this_calculation": ["Drawing of randomly displaced supercells: 2 s on 4 vCPUs (AMD EPYC).", "r²SCAN single point, 54 runs (spin-polarised): from 30 s (60 atoms, 32 k-points) to 5.0 min (100 atoms, 72 k-points) on 16 vCPUs, summing to 86 min.", "Together these used 23 vCPU-hours."]}}